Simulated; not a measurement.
{"property": "adsorption energy beyond DFT", "adsorbate": "SiH3(NMe2)", "adsorbate_name": "(dimethylamino)silane", "adsorbate_formula": "C2H9NSi", "surface": "TiN(111), with a full layer of NH in the places of the next N", "series": ["Adsorption of the dimethylaminosilanes on TiN(111), with a full layer of NH in the places of the next N, changing the number of amino groups", "Adsorption of the monoaminosilanes on TiN(111), with a full layer of NH in the places of the next N, changing the amino group", "Adsorption of SiH3(NMe2) on NHx-ended nitrides, changing the nitride", "Adsorption of SiH3(NMe2) on TiN(111), changing how the surface is ended"], "definition": "The energy of the slab with one adsorbate, less those of the relaxed clean slab and the free adsorbate, so that a negative one means binding. It has no zero-point, thermal or spin–orbit term.", "slab": "The slab was cut from the bulk crystal, with 7 atomic layers, of which 4 are Ti. The lowest 3 are held at the bulk's places. A held layer of O covers its back. Its cell has 48 Ti, 48 N, 12 H and 12 O, and one adsorbate on one side, which is 1.08 per nm².", "structures": "A value beyond DFT is from single points on r²SCAN+rVV10's lattice and structures, and not at its own minimum. The structure with the adsorbate is the lowest found in which it stays whole, from poses that learned potentials proposed. No atom of it is within bonding distance of the surface. It accepts 1 hydrogen bond.", "methods": {"RPA": "Exact exchange and the RPA's correlation on PBEsol's orbitals, with PAW, cutoffs of 570 eV for the orbitals and 200 eV for the response, and the DFT code's own corrections for that cutoff and for the mesh. It takes the whole slab, without spin, in a cell 28 Å high, with a shifted 2×2 mesh, and the free adsorbate in a box. The slab has Fermi–Dirac smearing of 0.1 eV.", "the functionals": "Plane-wave PAW DFT, with a dipole correction and Gaussian smearing of 0.2 eV, extrapolated to none. r²SCAN+rVV10 relaxed the slabs at a cutoff of 570 eV with a shifted 2×2 mesh, and their energies are single points with a shifted 3×3 mesh. rev-vdW-DF2 and vdW-DF2 each relaxed the lowest structure and its references again, with no search of its own (so a looser form may be lower in it) and with the slab scaled to its own lattice, at 510 eV (570 for vdW-DF2). The free adsorbate is in a box, at Γ with 0.01 eV of smearing, relaxed from a conformer that the learned potential OrbMol chose. The DFT code's cutoffs are the middle of a smooth edge, and its single points have its search for lower electronic states. The slab's runs have no spin."}, "known_errors": {"beyond DFT": "This sort of face and adsorbate is unchecked against measurements. In tests of convergence alone, a finer mesh or a higher response cutoff moved the RPA by 0.01 eV (1%) on average.", "the functionals": "This sort of face wasn't checked against measurements. On others r²SCAN+rVV10 mostly bound small adsorbates too strongly, with mean errors of 23% for atoms, radicals and CO on bare metals, 31% for other molecules there and 41% on bare conducting compounds. Against the RPA on its own structures, on Cu, Ru, Mo and TiN, r²SCAN+rVV10 bound molecules more strongly by 0.42 eV on average (44%, in 38 cases), and atoms and radicals by 0.45 eV (12%, in 17). rev-vdW-DF2 did so by 21% and 13%. In 70 random cases, two searches that were at least as thorough as this one differed by over 0.05 eV in five (by up to 1.2 eV, or about 50%), and in a sixth only one of them found a minimum with the molecule whole. So a lower structure is missed in a few per cent or more. In 25 cases, 1.3 to 2 times the area moved the energy by 0.02 eV on average (1%), and 0.19 at most. On ten metallic faces two more held layers moved CO's and O's energies by 0.06 eV on average (2%), and by 0.13 at most."}, "notes": ["The full, ordered layer is an idealised ending."], "adsorption_energy_eV": {"RPA": -0.38, "r²SCAN+rVV10": -0.48, "rev-vdW-DF2": -0.45, "vdW-DF2": -0.47}, "agreement": "All the methods agree on the sign.", "structure": {"about": "In Å, from the slab's nearest atom, with z along the outward normal.", "cell_ang": [[10.347, 0.0, 0.0], [-5.174, 8.961, 0.0], [0.0, 0.0, 31.0]], "adsorbate": ["Si 2.59 -3.19 2.58", "H 3.82 -3.81 2.02", "H 1.37 -3.79 1.99", "H 2.57 -3.48 4.05", "C 1.40 -0.72 2.30", "N 2.61 -1.52 2.18", "C 3.82 -0.74 2.35", "H 1.44 0.11 1.59", "H 1.28 -0.29 3.31", "H 0.52 -1.32 2.07", "H 3.83 0.09 1.63", "H 3.92 -0.31 3.36", "H 4.70 -1.36 2.15"], "nearest_atoms_of_the_slab": ["H 0.00 0.00 0.00", "H 5.27 0.00 0.00", "H 2.64 -1.54 0.01", "H 2.64 1.55 0.01", "H 2.64 -4.51 0.00", "H 0.06 -3.00 0.01", "H 5.21 -3.00 0.01", "N 0.05 0.02 -1.01", "N 5.23 0.02 -1.01", "N 2.64 1.51 -1.00", "N 2.64 -1.48 -1.01", "H 0.06 -5.96 0.01", "H 5.21 -5.96 0.01", "N 2.64 -4.47 -1.01", "N 0.06 -2.97 -1.00", "N 5.23 -2.97 -1.01", "H -2.54 -1.49 0.01", "Ti 3.50 0.02 -2.06"]}, "run_times": ["the RPA on PBEsol's orbitals, in the DFT code, 2 runs (120 to 133 atoms): 220 to 228 s each on one H200.", "the RPA on PBEsol's orbitals, for the free adsorbate, in the DFT code (13 atoms): 30 s on one H200."]}